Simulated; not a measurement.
{"formula": "Sc3Zr3FeBi2", "space_group": "P-62m", "property": "relaxed structure and formation energy", "method": {"name": "r²SCAN", "program": "our DFT code", "known_error": "On magnetic metals in our tests, it missed measured formation enthalpies by 0.08 eV per atom and volumes by 2% on average. Its competing phases and elements may have used any of our builds. Put on one zero, their energies agreed within 0.13 meV per atom in nine of ten, but about one magnetic run in fifty ended in another state."}, "notes": ["A learned potential took the relaxation's first steps, and DFT finished it. No distortion of lower symmetry was looked for, except any that an order of spins or orbitals brings, so the crystal may be unstable against one.", "The values with spin–orbit coupling rest on a further run, with no atom moved and the spins started along c. All the others leave it out. In our tests on six compounds, our DFT code and VASP differed by 0.01 eV per atom on average in the coupling's effect on the formation energy.", "The hull is built from a list of measured and predicted phases of these elements, in the same method. Most of those were relaxed by a learned potential and then loosely by DFT, which in a few left the potential's cell as it was.", "In our tests the cohesive energies of 22 transition metals missed by 0.4 eV per atom on average, and a compound carries its elements' errors in proportion.", "Without spin–orbit coupling, which lowers free atoms of Tl, Pb, Bi and Po, the cohesive energy is too high.", "The states at the Fermi level are averaged over about 0.1 eV.", "Our list of phases has no other structure of this formula, so none was compared.", "r²SCAN puts the magnetic metals Cr, Fe and Co too low in energy beside many of their compounds, so one that has been made can seem unstable, most of all where that element is among its competing phases. In our tests, the formation energies of CoSb, Co₂P, Zr₂Co, HfCo₂, FeGe, FeSi and Cr₃Si lay about 0.1 to 0.2 eV per atom above measured ones, but those of Pt's alloys with Cr or Fe (CrPt₃, FePt, FePt₃ and Fe₃Pt) lay about as far below.", "r²SCAN can give a metal moments that are too large, or that the real one lacks, and can choose the wrong order."], "values": {"formation_energy_eV_per_atom": -0.402, "energy_above_hull_meV_per_atom": 53, "cohesive_energy_eV_per_atom": 4.67, "band_gap_eV": 0.0, "states_at_fermi_level_per_eV_per_atom": 0.52, "unenhanced_sommerfeld_coefficient_mJ_per_K2_per_mol_of_atoms": 1.23, "density_g_per_cm3": 7.04, "volume_Å3_per_atom": 23.13, "magnetic_order": "ferromagnetic", "kind_of_order_is_decided_in_this_method": true, "net_moment_μB_per_formula_unit": 3.04, "formation_energy_with_spin_orbit_eV_per_atom": -0.383, "band_gap_with_spin_orbit_eV": 0.0, "states_at_fermi_level_with_spin_orbit_per_eV_per_atom": 0.54, "dimensions_of_bonding": 3, "is_polar": false, "nearest_neighbours_Å": {"Zr–Fe": 2.66, "Sc–Fe": 3.06, "Zr–Bi": 3.09}, "neighbours": {"Sc": "1 Fe at 3.06 Å, 4 Bi at 3.11 Å and 6 Zr (4 at 3.32 and 2 at 3.56 Å)", "Zr": "2 Fe at 2.66 Å (96° apart), 2 Zr at 3.06 Å, 2 Bi at 3.09 Å and 6 Sc (4 at 3.32 and 2 at 3.56 Å)", "Fe": "6 Zr at 2.66 Å and 3 Sc at 3.06 Å", "Bi": "3 Zr at 3.09 Å and 6 Sc at 3.11 Å"}, "shortest_distances_of_other_pairs_Å": {"Sc–Sc": 3.96, "Fe–Fe": 3.96, "Bi–Bi": 3.96}, "lowest_mixture_of_other_formulas": [{"formula": "ScZr2Bi", "space_group": "Cmcm", "share_of_atoms": 0.467, "formation_energy_eV_per_atom": -0.455, "structure_is_from": "Alexandria"}, {"formula": "Sc2Bi", "space_group": "P4/nmm", "share_of_atoms": 0.317, "formation_energy_eV_per_atom": -0.66, "structure_is_by_analogy": true}, {"formula": "ZrFe2", "space_group": "Fd-3m", "share_of_atoms": 0.167, "formation_energy_eV_per_atom": -0.199, "structure_is_from": "the Materials Project"}, {"formula": "ScZr8", "space_group": "P6/mmm", "share_of_atoms": 0.05, "formation_energy_eV_per_atom": -0.02, "structure_is_by_analogy": true}], "energy_above_that_mixture_meV_per_atom": 53}, "structure": {"cell": {"a": 7.788, "c": 3.962}, "sites": [["Sc", "3f", 0.3927, 0, 0], ["Zr", "3g", 0.7728, 0, 0.5], ["Fe", "1a", 0, 0, 0], ["Bi", "2d", "1/3", "2/3", 0.5]], "relaxed_in": "r²SCAN", "before_relaxation": {"source": "a calculated one from the Open Quantum Materials Database", "space_group": "P-62m", "cell": {"a": 7.945, "c": 3.717}, "sites": [["Sc", "3f", 0.3861, 0, 0], ["Zr", "3g", 0.7671, 0, 0.5], ["Fe", "1a", 0, 0, 0], ["Bi", "2d", "1/3", "2/3", 0.5]]}}, "notes_on_the_results": {"notes": ["The formation energy is relative to hcp Sc (ferromagnetic in r²SCAN, unlike the real metal; the moments lower that metal by about 40 meV per Sc atom), ω-Zr (lower in r²SCAN than its usual form), ferromagnetic bcc Fe and rhombohedral Bi."]}, "run_times": {"relaxation_and_ground_state": ["The learned potential PET-OMat, first guess at the structure, which DFT may not use (9 atoms): 13 s on 4 vCPUs (AMD EPYC).", "Our DFT code, r²SCAN single point, 11 runs (9 atoms): from 24 s (225 k-points, light settings) to 69 s (360 k-points, spin-polarised, light settings) on 4 vCPUs (Intel Xeon), summing to 9.3 min.", "Our DFT code, r²SCAN single point, 11 runs (spin-polarised): from 10 s (9 atoms, 637 k-points) to 3.8 min (36 atoms, 156 k-points) on 16 vCPUs, summing to 11 min.", "Our DFT code, r²SCAN relaxation, 3 runs (spin-polarised): from 13 s (9 atoms, 250 k-points, 6 steps) to 53 s (18 atoms, 240 k-points, 4 steps) on 16 vCPUs, summing to 88 s.", "Our DFT code, r²SCAN single point with band energies (9 atoms, 624 k-points, bands at 128 k-points, spin-polarised): 21 s on 16 vCPUs (AMD EPYC).", "Our DFT code, r²SCAN single point with density of states (9 atoms, 128 k-points, 1,024-point k-mesh for the density of states, spin-polarised): 19 s on 16 vCPUs (Intel Xeon).", "Our DFT code, r²SCAN+SOC single point with density of states (9 atoms, 128 k-points, 1,024-point k-mesh for the density of states): 56 s on 16 vCPUs (Intel Xeon).", "Together these used 4.4 vCPU-hours."]}}